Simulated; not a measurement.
{"property": "formation energy and charge levels of a defect in a 2D semiconductor or insulator", "host": "monolayer WS₂ (2H)", "formula": "WS2", "defect": "C on a site of W", "symbol": "C_W", "series": ["Atoms on a site of W, in monolayer WS₂, with what is put in changing", "Monolayers with C on the site of a cation, with the host changing"], "method": "Plane-wave PAW DFT in our DFT code, on a free-standing monolayer that repeats only in its plane, with no symmetry and no vibrations. r²SCAN+rVV10 made 97 rough relaxations in a cell of 48 sites at one k-point, from different sites, remade bonds, random moves and net spins, and from the lowest neutral shapes among 120 relaxations in a learned potential. The search had no starts from the learned potential PET-MAD. In 3,051 other cases its starts gave a neutral form over 0.1 eV (4% of a typical gap) below the other first starts' in 1.0%, and such a form of another defect in 2.4%. That test covered only neutral states. r²SCAN+rVV10 relaxed the lowest few at each charge in the main cell of 108 sites at Γ, and HSE06, which has no dispersion here, relaxed the lowest few of those, and each charge's shape at the next. r²SCAN+rVV10 also tried HSE06's lowest. rev-vdW-DF2 relaxed only r²SCAN+rVV10's lowest, or failing that HSE06's. Each of these three functionals has its own lattice, which is held. Forces were brought under 0.025 eV/Å. The charges from −2 to +2 were tried. The screened hybrid is a single point on HSE06's structure. It is r²SCAN with a share of exact exchange that follows the sheet's calculated screening, from 7% at short range to 100% at long range. Spin–orbit coupling is only in the values that name it, which are single points with any moment along the normal. Each listed charge's lowest state in the main cell was tested by our DFT code's search for lower electronic states. A charged cell is corrected to a lone defect by our own form of the dielectric-slab correction (after Komsa and others, Phys. Rev. X 4, 031044), with r²SCAN+rVV10's static polarisabilities and the far atoms' potentials.", "lab_check_and_known_error": "This kind missed its lab check for levels, sites and ionisation energies, and passed it for the type of doping. The levels were measured by tunnelling in Mo and W dichalcogenides on substrates, while these sheets are free, and are themselves uncertain by 0.1 to 0.35 eV. With spin–orbit shifts added, HSE06's one-electron levels missed 21 measured depths by 0.30 eV on average (14% of the gap, against a mark of 10%), mostly by being shallower, and ordered 87% of clearly different pairs rightly. Its charge transition levels missed 12 by 0.29 eV (15%), the screened hybrid's by 0.27 (14%), and both ordered only 55% rightly. HSE06 had the measured type of doping in 24 of 26 cases, and the site, shape or spin in 10 of 14, some of them measured on thicker crystals, and two hosts' ionisation energies missed by 3% on average. Before doubtful measurements were set aside those were 25 of 29, 10 of 15 and, for three hosts, 6%. No formation energy was checked against a measurement. In r²SCAN+rVV10, and mostly in Mo and W dichalcogenides, a cell about twice as large moved formation energies and levels by 0.02 eV on average (under 1% of the mean energy or gap), though a shallow carrier's can move by 0.2. In that functional VASP repeated 49 formation energies to 0.02 eV on average (0.7% of their mean size), and 99 levels to under 0.01 eV (0.3% of the gap). In 59 cases from across this kind, a search with three times the starts found an HSE06 state that was over 0.1 eV lower (4% of a typical gap) at 10 of 195 charges, by up to 0.85 eV, though at none in a Mo or W dichalcogenide.", "definitions": "A defect counts as named while its guests stay near their sites and no other atom leaves its own by most of a bond. Other defects of the same atoms, such as swaps, weren't searched in full. Charge transition levels are thermodynamic, between the lowest shapes and spins found at each charge, and include the weakly screened energy of charging a sheet in vacuum. Of the band gaps, only the screened hybrid's and G₀W₀'s have that energy too, so a level just beyond another method's edge (a negative depth) can be inside a free sheet's gap. The screened hybrid's depths can be a few tenths of an eV too large, as its gap is mostly wider than G₀W₀'s and lacks spin–orbit coupling. A substrate or a dielectric would narrow the gap, and make donors and acceptors shallower. A carrier spreads over the cell if its mean weight on the outer half of the atoms is over 60% of that on all. A charge that is only such a carrier isn't counted, and a method that doesn't hold a charge has no value for its levels. A defect that is positive at mid-gap acts as a donor, and one that is negative as an acceptor, while a neutral one may still be a deep trap. There two charges are given where a level lies within 0.1 eV, and a neutral defect's spread carrier counts as given up. The screening length is 2π times the in-plane polarisability. One-electron levels are Kohn–Sham eigenvalues above that method's valence band, aligned by the far atoms with no charge correction. They're among the ten bands on either side of the last filled one, less those that spread over the cell. Without spin or spin–orbit coupling each holds two electrons. HSE06's solid reservoirs have r²SCAN+rVV10's cells, which are scaled to its own minimum unless they hold layers, chains or molecules. In a limit that is rich in one of the host's elements, the monolayer sets the other's, and no further compound is considered. A method in which the monolayer is unstable against its elements has no such limits. Heights count from the bent sheet, and nearest atoms are in Å from the defect's middle, with z along the normal. Moments are Hirshfeld's. A small v is a vacancy.", "notes": ["C_W(0) is counted, in r²SCAN+rVV10 and the runs that start from it, with another shape. There: One C lies 0.47 Å along the normal and 1.05 Å sideways from a site of W, with 3 S at 1.79 Å and 2 W at 2.23 and 2.68 Å. From it, that site's other neighbours are 3 S at 2.97, 3.13 and 3.60 Å.", "In HSE06 the level to the charge +2 lies well inside the valence band, and isn't listed."], "host_values": {"lattice_constants_Å": {"HSE06": [3.159], "r²SCAN+rVV10": [3.17], "rev-vdW-DF2": [3.173]}, "bonds_in_HSE06_Å": {"W–S": [2.4]}, "band_gap_eV": {"HSE06": 2.36, "screened hybrid": 2.93, "r²SCAN+rVV10": 1.97, "rev-vdW-DF2": 1.86, "r²SCAN+rVV10 with spin–orbit coupling": 1.71, "G₀W₀ from r²SCAN, on HSE06's structure": 2.7}, "valence_band_from_the_vacuum_eV": {"HSE06": -6.11, "screened hybrid": -6.43, "r²SCAN+rVV10": -5.95, "rev-vdW-DF2": -5.93, "r²SCAN+rVV10 with spin–orbit coupling": -5.72}, "static_screening_length_in_r²SCAN+rVV10_Å": 37.7, "formation_energy_eV_per_formula_unit": {"HSE06": -2.74, "r²SCAN+rVV10": -2.55, "rev-vdW-DF2": -2.49}}, "formation_energy_when_neutral_eV": {"caution": "Some of these results are doubtful; see the notes after them.", "from graphite and bcc W": {"HSE06": 8.29, "r²SCAN+rVV10": 7.89, "rev-vdW-DF2": 7.52}, "on the two limits": "They are lower bounds, since a guest's own compounds with the host's elements may form first, which can raise them by several eV.", "W-rich, with C from graphite": {"HSE06": 8.29, "r²SCAN+rVV10": 7.89, "rev-vdW-DF2": 7.52}, "S-rich, with C from graphite": {"HSE06": 5.54, "r²SCAN+rVV10": 5.34, "rev-vdW-DF2": 5.03}, "notes_on_the_results": {"caution": ["At the charge 0, r²SCAN+rVV10 has another shape or spin than HSE06, and rev-vdW-DF2 starts from that."]}}, "charge_with_the_Fermi_level_at_mid_gap": {"HSE06": "0", "screened hybrid": "0", "r²SCAN+rVV10": "0", "rev-vdW-DF2": "0"}, "charges_stable_within_the_gap": {"HSE06": [1, 0, -1], "screened hybrid": [1, 0, -1, -2]}, "charge_transition_levels": [{"transition": "(+1/0)", "caution": "Some of these results are doubtful; see the notes after them.", "from_the_vacuum_eV": {"HSE06": -5.85, "screened hybrid": -5.8, "r²SCAN+rVV10": -5.85, "rev-vdW-DF2": -5.93, "r²SCAN+rVV10 with spin–orbit coupling": -5.82}, "above_the_valence_band_eV": {"HSE06": 0.27, "screened hybrid": 0.64, "r²SCAN+rVV10": 0.1, "rev-vdW-DF2": 0.0, "r²SCAN+rVV10 with spin–orbit coupling": -0.1}, "below_the_conduction_band_eV": {"HSE06": 2.1, "screened hybrid": 2.29, "r²SCAN+rVV10": 1.87, "rev-vdW-DF2": 1.87, "r²SCAN+rVV10 with spin–orbit coupling": 1.81}, "notes_on_the_results": {"caution": ["At the charge 0, r²SCAN+rVV10 has another shape or spin than HSE06, and rev-vdW-DF2 starts from that."]}}, {"transition": "(0/-1)", "caution": "Some of these results are doubtful; see the notes after them.", "from_the_vacuum_eV": {"HSE06": -4.81, "screened hybrid": -4.82, "r²SCAN+rVV10": -4.7, "rev-vdW-DF2": -4.74, "r²SCAN+rVV10 with spin–orbit coupling": -4.69}, "above_the_valence_band_eV": {"HSE06": 1.3, "screened hybrid": 1.61, "r²SCAN+rVV10": 1.26, "rev-vdW-DF2": 1.19, "r²SCAN+rVV10 with spin–orbit coupling": 1.04}, "below_the_conduction_band_eV": {"HSE06": 1.06, "screened hybrid": 1.32, "r²SCAN+rVV10": 0.72, "rev-vdW-DF2": 0.67, "r²SCAN+rVV10 with spin–orbit coupling": 0.67}, "notes_on_the_results": {"caution": ["At the charge 0, r²SCAN+rVV10 has another shape or spin than HSE06, and rev-vdW-DF2 starts from that."]}}, {"transition": "(-1/-2)", "from_the_vacuum_eV": {"HSE06": -3.69, "screened hybrid": -3.69, "r²SCAN+rVV10": -3.7, "rev-vdW-DF2": -3.77, "r²SCAN+rVV10 with spin–orbit coupling": -3.69}, "above_the_valence_band_eV": {"HSE06": 2.43, "screened hybrid": 2.74, "r²SCAN+rVV10": 2.25, "rev-vdW-DF2": 2.16, "r²SCAN+rVV10 with spin–orbit coupling": 2.03}, "below_the_conduction_band_eV": {"HSE06": -0.06, "screened hybrid": 0.19, "r²SCAN+rVV10": -0.28, "rev-vdW-DF2": -0.29, "r²SCAN+rVV10 with spin–orbit coupling": -0.32}}], "agreement_of_the_methods": "HSE06, r²SCAN+rVV10 and rev-vdW-DF2 agree on the sign of the formation energy from the elements, and span 0.77 eV, or 9% of the largest. HSE06, screened hybrid, r²SCAN+rVV10 and rev-vdW-DF2 agree on its charge at mid-gap. From the vacuum, the 4 functionals' (+1/0) levels span 0.13 eV, or 6% of HSE06's gap. From the vacuum, the 4 functionals' (0/-1) levels span 0.12 eV, or 5% of HSE06's gap. From the vacuum, the 4 functionals' (-1/-2) levels span 0.08 eV, or 3% of HSE06's gap.", "states": [{"charge": 1, "method": "HSE06", "net_spin_μB": 1, "structure": "One C lies 0.48 Å along the normal and 1.05 Å sideways from a site of W, with 3 S at 1.77 (×2) and 1.79 Å and 2 W at 2.23 and 2.66 Å. From it, that site's other neighbours are 3 S at 2.95, 3.17 and 3.65 Å. The sheet bends by 0.1 Å across the cell.", "largest_moments_μB": ["W 0.38", "W 0.21", "S 0.06", "W 0.06"], "Bader_charges_e": ["C -0.59"], "one_electron_levels_in_the_gap_eV": {"HSE06": ["0.13: up, filled, 62% on W, 37% on S", "1.02: up, empty, 55% on W, 44% on S", "2.33: up, empty, 62% on W, 34% on S", "0.85: down, empty, 60% on W, 38% on S", "1.25: down, empty, 55% on W, 44% on S", "2.22: down, empty, 69% on W, 28% on S"], "r²SCAN+rVV10 with spin–orbit coupling": ["0.00: filled", "0.31: empty", "0.50: empty", "0.64: empty", "1.52: empty", "1.56: empty", "1.65: empty"]}, "charge_correction_eV": 0.77, "nearest_atoms": ["C 0.13 -0.51 0.52", "S 0.97 -0.14 -1.00", "S 1.41 -0.45 1.75", "S -1.47 -0.35 1.30", "W 1.42 -2.29 0.14", "S -0.13 2.48 1.55", "S -0.10 2.48 -1.58", "S -1.81 -0.55 -1.70", "W -1.72 -2.33 -0.06", "S -0.20 -3.25 1.61", "W 3.01 0.54 0.16", "W -3.27 0.44 -0.18", "W -1.64 3.33 -0.08", "W 1.44 3.34 0.05", "S -0.09 -3.18 -1.54"], "next_states_found": [{"higher_by_eV": {"HSE06": 0.07}, "net_spin_μB": 1, "structure": "One S lies 0.82 Å inwards and 0.79 Å sideways from a site of S, with 1 C at 1.84 Å and 2 W at 2.46 Å. One C lies 0.92 Å along the normal and 0.19 Å sideways from a site of W, with 4 S at 1.83 (×2) and 1.85 (×2) Å. From it, that site's other neighbours are 2 S at 3.23 Å. Those two sites are 2.40 Å apart."}, {"higher_by_eV": {"HSE06": 0.56}, "net_spin_μB": 3, "structure": "One C lies 1.32 Å along the normal from a site of W, with 3 S at 1.76 Å. From it, that site's other neighbours are 3 S at 3.28 and 3.35 (×2) Å."}]}, {"charge": 0, "method": "HSE06", "net_spin_μB": 0, "structure": "One S lies 0.81 Å inwards and 0.80 Å sideways from a site of S, with 1 C at 1.84 Å and 2 W at 2.46 Å. One C lies 0.91 Å along the normal and 0.17 Å sideways from a site of W, with 4 S at 1.84 Å. From it, that site's other neighbours are 2 S at 3.20 Å. Those two sites are 2.40 Å apart.", "Bader_charges_e": ["S -0.25", "C -0.30"], "one_electron_levels_in_the_gap_eV": {"HSE06": ["0.36: filled, 65% on W, 34% on S", "1.15: empty, 54% on S, 45% on W"], "r²SCAN+rVV10 with spin–orbit coupling": ["0.23 (×2): filled", "0.72 (×2): empty"]}, "nearest_atoms": ["S 0.01 -0.01 -0.72", "C -0.72 0.42 0.91", "S 0.65 -0.37 1.82", "S -0.81 2.18 1.42", "S -2.30 -0.39 1.42", "W 0.61 -2.23 0.15", "W 2.24 0.59 0.15", "S -2.50 -0.51 -1.59", "S -0.81 2.42 -1.59", "S 2.21 -3.07 -1.45", "S 3.76 -0.38 -1.45", "S 2.30 2.30 -1.53", "S -0.84 -3.14 -1.53", "W -2.39 3.27 -0.14", "W -4.03 0.43 -0.14", "W 0.79 3.29 0.00", "W -2.45 -2.33 0.00", "S 2.32 2.41 1.63", "S -0.93 -3.22 1.63"], "next_states_found": [{"higher_by_eV": {"HSE06": 0.02}, "net_spin_μB": 0, "structure": "One C lies 0.47 Å along the normal and 1.04 Å sideways from a site of W, with 3 S at 1.77 Å and 2 W at 2.23 and 2.67 Å. From it, that site's other neighbours are 3 S at 2.95, 3.13 and 3.58 Å."}, {"higher_by_eV": {"HSE06": 0.13}, "net_spin_μB": 2, "structure": "One C lies 0.45 Å along the normal and 1.04 Å sideways from a site of W, with 3 S at 1.77 (×2) and 1.79 Å and 2 W at 2.23 and 2.67 Å. From it, that site's other neighbours are 3 S at 2.94, 3.17 and 3.61 Å."}]}, {"charge": -1, "method": "HSE06", "net_spin_μB": 1, "structure": "One S lies 0.75 Å inwards and 0.71 Å sideways from a site of S, with 1 C at 1.86 Å and 2 W at 2.44 Å. One C lies 0.86 Å along the normal and 0.22 Å sideways from a site of W, with 4 S at 1.82, 1.84 (×2) and 1.86 Å. From it, that site's other neighbours are 2 S at 3.22 Å. Those two sites are 2.40 Å apart.", "largest_moments_μB": ["W 0.21", "W 0.21", "S 0.15", "S 0.15", "S 0.06"], "Bader_charges_e": ["S -0.26", "C -0.28"], "one_electron_levels_in_the_gap_eV": {"HSE06": ["0.10: up, filled, 65% on W, 33% on S", "0.53: up, filled, 62% on W, 36% on S", "0.71: up, filled, 56% on S, 43% on W", "0.01: down, filled, 61% on S, 38% on W", "0.16: down, filled, 61% on W, 37% on S", "0.63: down, filled, 56% on W, 43% on S", "1.51: down, empty, 52% on S, 46% on W"], "r²SCAN+rVV10 with spin–orbit coupling": ["0.02: filled", "0.38: filled", "0.45: filled", "0.55: filled", "0.91: empty"]}, "charge_correction_eV": 0.78, "nearest_atoms": ["S 0.39 -0.22 -0.80", "C -0.39 0.22 0.84", "S 0.96 -0.55 1.80", "S -0.52 1.98 1.36", "S -1.98 -0.54 1.36", "W 0.94 -2.41 0.14", "W 2.56 0.39 0.14", "S -0.52 2.27 -1.64", "S -2.23 -0.68 -1.64", "S 2.52 -3.24 -1.46", "S 4.07 -0.56 -1.47", "S -0.54 -3.31 -1.53", "S 2.60 2.12 -1.53", "W -2.12 3.09 -0.14", "W -3.73 0.29 -0.14", "W 1.08 3.11 -0.03", "W -2.16 -2.49 -0.03", "S 2.60 2.24 1.61", "S -0.64 -3.37 1.61"], "next_states_found": [{"higher_by_eV": {"HSE06": 0.12}, "net_spin_μB": 1, "structure": "One C lies 0.44 Å along the normal and 1.03 Å sideways from a site of W, with 3 S at 1.77 Å and 2 W at 2.24 and 2.68 Å. From it, that site's other neighbours are 3 S at 2.94, 3.13 and 3.52 Å."}, {"higher_by_eV": {"HSE06": 0.61}, "net_spin_μB": 3, "structure": "One C lies 1.34 Å along the normal from a site of W, with 3 S at 1.75 Å. From it, that site's other neighbours are 3 S at 3.33 Å."}]}, {"charge": -2, "method": "HSE06", "net_spin_μB": 0, "structure": "One S lies 0.71 Å inwards and 0.65 Å sideways from a site of S, with 1 C at 1.87 Å and 2 W at 2.43 Å. One C lies 0.82 Å along the normal and 0.26 Å sideways from a site of W, with 4 S at 1.83 (×3) and 1.87 Å. From it, that site's other neighbours are 2 S at 3.22 Å. Those two sites are 2.40 Å apart.", "Bader_charges_e": ["S -0.26", "C -0.28"], "one_electron_levels_in_the_gap_eV": {"HSE06": ["0.14: filled, 64% on S, 34% on W", "0.26: filled, 62% on W, 36% on S", "0.82: filled, 54% on W, 45% on S", "1.07: filled, 55% on S, 44% on W"], "r²SCAN+rVV10 with spin–orbit coupling": ["0.03 (×2): filled", "0.13 (×2): filled", "0.63 (×2): filled", "0.86 (×2): filled"]}, "charge_correction_eV": 3.15, "nearest_atoms": ["S 0.40 -0.23 -0.85", "C -0.40 0.23 0.79", "S 0.93 -0.54 1.78", "S -0.58 1.98 1.31", "S -2.00 -0.49 1.31", "W 0.93 -2.39 0.13", "W 2.54 0.39 0.13", "S -0.57 2.30 -1.67", "S -2.28 -0.66 -1.67", "S 2.50 -3.23 -1.48", "S 4.04 -0.55 -1.48", "S 2.55 2.13 -1.54", "S -0.57 -3.28 -1.54", "W -2.20 3.09 -0.12", "W -3.77 0.36 -0.12", "W 1.02 3.14 -0.06", "W -2.21 -2.45 -0.06", "S 2.54 2.26 1.59", "S -0.68 -3.33 1.59"], "next_states_found": [{"higher_by_eV": {"HSE06": 0.28}, "net_spin_μB": 0, "structure": "One C lies 0.41 Å along the normal and 1.01 Å sideways from a site of W, with 3 S at 1.77 (×2) and 1.79 Å and 2 W at 2.24 and 2.68 Å. From it, that site's other neighbours are 3 S at 2.93, 3.12 and 3.48 Å."}, {"higher_by_eV": {"HSE06": 0.55}, "net_spin_μB": 2, "structure": "One C lies 1.31 Å along the normal from a site of W, with 3 S at 1.75 Å. From it, that site's other neighbours are 3 S at 3.29 (×2) and 3.42 Å."}]}], "lowest_neutral_shapes_of_the_search": [{"method": "r²SCAN+rVV10, roughly, in the small cell", "above_the_lowest_eV": 0.0, "net_spin_μB": 0, "structure": "One C lies 0.47 Å along the normal and 1.05 Å sideways from a site of W, with 3 S at 1.79 Å and 2 W at 2.23 and 2.67 Å. From it, that site's other neighbours are 3 S at 2.96, 3.12 and 3.58 Å."}, {"method": "r²SCAN+rVV10, roughly, in the small cell", "above_the_lowest_eV": 0.07, "net_spin_μB": 0, "structure": "One S lies 0.79 Å inwards and 0.79 Å sideways from a site of S, with 1 C at 1.87 Å and 2 W at 2.46 Å. One C lies 0.91 Å along the normal and 0.18 Å sideways from a site of W, with 4 S at 1.85 (×2) and 1.87 (×2) Å. From it, that site's other neighbours are 2 S at 3.23 Å. Those two sites are 2.40 Å apart."}, {"method": "r²SCAN+rVV10, roughly, in the small cell", "above_the_lowest_eV": 0.39, "net_spin_μB": 0, "structure": "One C lies 1.51 Å along the normal from a site of W, with 3 S at 1.75 Å. From it, that site's other neighbours are 3 S at 3.42 (×2) and 3.63 Å."}], "run_times": ["r²SCAN+rVV10 single point in our DFT code (48 atoms): 13 s on 4 vCPUs (AMD EPYC).", "r²SCAN+rVV10 rough relaxations of the search, up to eight in turn, in our DFT code, 21 runs (48 atoms): 43 to 803 s each on 4 vCPUs (AMD EPYC 9755).", "relaxations with a learned potential, and not DFT (48 atoms): 3 s on one shared H100.", "r²SCAN+rVV10 single point in our DFT code, 7 runs (108 atoms): 21 to 95 s each on 16 vCPUs (AMD EPYC, AMD EPYC 9755).", "r²SCAN+rVV10 relaxation in our DFT code, 21 runs (108 atoms): 76 to 337 s each on 16 vCPUs (AMD EPYC 9755, Intel Xeon 6975P-C).", "HSE06 single point in our DFT code (108 atoms): 15 s on one H200.", "HSE06 relaxation in our DFT code, 15 runs (108 atoms): 11 to 28 s each on one H100.", "HSE06 search for a lower electronic state in our DFT code, 8 runs (108 atoms): 29 to 97 s each on one H100.", "r²SCAN+rVV10 search for a lower electronic state in our DFT code, 7 runs (108 atoms): 299 to 571 s each on 16 vCPUs (AMD EPYC 9755, Intel Xeon 6975P-C).", "screened hybrid single point in our DFT code (108 atoms): 20 s on one H200.", "screened hybrid single point with a search for a lower electronic state in our DFT code, 5 runs (108 atoms): 30 to 75 s each on one H100.", "rev-vdW-DF2 single point in our DFT code (108 atoms): 19 s on 16 vCPUs (AMD EPYC).", "rev-vdW-DF2 relaxation with a search for a lower electronic state in our DFT code, 5 runs (108 atoms): 84 to 298 s each on 16 vCPUs (AMD EPYC 9755).", "r²SCAN+rVV10 spin–orbit single point in our DFT code (108 atoms): 9 s on one H200.", "r²SCAN+rVV10 spin–orbit single point with a search for a lower electronic state in our DFT code, 5 runs (108 atoms): 15 to 31 s each on one H100."]}